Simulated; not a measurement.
{"series": "the reactions of one O vacancy (at O71, a vacancy of O) in a stack of amorphous ZrO₂ on amorphous SiO₂, by the reagent", "what_changes": "the reagent", "about": "These values are gathered from the members' own records, and the series may have further members that aren't given here. A pair of members is compared in the methods that have both. The methods disagree on it if two put it in opposite orders, each by more than any stated margin, and it's otherwise too close to tell if one is within that margin. Signs are counted likewise. A percentage is null where the mean size is within the margin. Agreement between methods doesn't show that they're right.", "quantities": [{"quantity": "the barrier from the start, in eV", "methods_and_checks": [{"for": ["H that leaves", "a proton that strips its H"], "about": "Plane-wave PAW DFT, with waves that fade out about a cutoff of 510 eV and end at 561, the one k-point (¼, ¼, ¼) and 0.01 eV of Gaussian smearing. A learned potential proposed each route, and r²SCAN and HSE06 each relaxed its ends and its elastic band, unless a member's note says otherwise. The other hybrids are single points on HSE06's path, and the other functionals on r²SCAN's. Each member has its own lowest route, so the partner atoms can differ, as well as what the series changes. A route has a start and an end. Each is this route's own local minimum, with the reactants or the products side by side, and their lowest form can lie well under it. Against 10 measured activation energies of H₂'s reaction with dangling bonds and of the H's loss, with zero-point terms, HSE06 was 0.35 eV off on average (16% of their size). That missed our marks, but beat predicting no change between like cases. The others' mean misses were: HISS 0.36 eV (17%), r²SCAN 0.39 eV (18%). At the Si and Ge of a channel, its barriers counted from H₂ in the gas were on average 0.33 eV too low (21%), and its energies to free an H atom 0.48 eV too high (18%). Some of the measured barriers count from H₂ dissolved in the oxide, which could move that first error by 0.1 eV (6%) either way. Those are all in Si, SiGe, SiC or SiO₂, and no other material's, passivant's or step's energy was checked."}, {"for": ["H₂"], "about": "Plane-wave PAW DFT, with waves that fade out about a cutoff of 510 eV and end at 561, the one k-point (¼, ¼, ¼) and 0.01 eV of Gaussian smearing. A learned potential proposed each route, and r²SCAN and HSE06 each relaxed its ends and its elastic band, unless a member's note says otherwise. The other hybrids are single points on HSE06's path, and the other functionals on r²SCAN's. Each member has its own lowest route, so the partner atoms can differ, as well as what the series changes. A route has a start and an end. Each is this route's own local minimum, with the reactants or the products side by side, and their lowest form can lie well under it. A site alone was relaxed once from the clean stack's structure, with no search for lower forms. Against 10 measured activation energies of H₂'s reaction with dangling bonds and of the H's loss, with zero-point terms, HSE06 was 0.35 eV off on average (16% of their size). That missed our marks, but beat predicting no change between like cases. The others' mean misses were: HISS 0.36 eV (17%), r²SCAN 0.39 eV (18%). At the Si and Ge of a channel, its barriers counted from H₂ in the gas were on average 0.33 eV too low (21%), and its energies to free an H atom 0.48 eV too high (18%). Some of the measured barriers count from H₂ dissolved in the oxide, which could move that first error by 0.1 eV (6%) either way. Those are all in Si, SiGe, SiC or SiO₂, and no other material's, passivant's or step's energy was checked."}], "members": [{"member": "H that leaves", "note": "The step is H in the O vacancy → the vacancy + H on a nearby anion, in a cell of charge +1. In HSE06 and r²SCAN an atom over 5 Å away moves by over 0.4 Å between the ends, so the energies may include a change in the stack itself. The two paths differ in whether Zr10–O220 changes, so some of the functionals' spread may come from that.", "HSE06": 2.01, "HISS": 2.26, "r²SCAN": 2.09}, {"member": "H₂", "note": "The step is the O vacancy + H₂ → 2 H on its cations. In HSE06 and r²SCAN the start's H₂ is stretched, so it is bound to the site and not free. In r²SCAN an atom over 5 Å away moves by over 0.4 Å between the ends, so the energies may include a change in the stack itself. In r²SCAN another route's start, with the reactants placed otherwise, lies 0.29 eV under this one's, so the barrier from there is that much higher. The two paths differ in whether Zr28–O89 and Zr6–O79 change, so some of the functionals' spread may come from that.", "HSE06": 0.15, "HISS": 0.19, "r²SCAN": 0.12, "r²SCAN+rVV10": 0.12, "RPBE": 0.16}, {"member": "a proton that strips its H", "note": "The step is H in the O vacancy + H on a nearby anion → the vacancy + H₂, in a cell of charge +2. In r²SCAN another route's start, with the reactants placed otherwise, lies 0.41 eV under this one's, so the barrier from there is that much higher. The two paths differ in whether Zr11–O69 and Zr14–O171 change, so some of the functionals' spread may come from that.", "HSE06": 1.71, "HISS": 1.97, "r²SCAN": 1.69}], "agreement": {"margin": 0.05, "all methods": {"on_each_member's_sign": {"agree": 3, "disagree": 0}, "on_each_pair's_order": {"agree": 3, "disagree": 0}}, "HISS against HSE06": {"on_each_member's_sign": {"agree": 3, "disagree": 0}, "on_each_pair's_order": {"agree": 3, "disagree": 0}, "mean_difference": 0.183, "mean_absolute_difference_as_percent_of_the_mean_size": 14.2, "mean_absolute_difference_in_changes_between_members_as_percent_of_their_mean_size": 11.8}, "r²SCAN against HSE06": {"on_each_member's_sign": {"agree": 3, "disagree": 0}, "on_each_pair's_order": {"agree": 3, "disagree": 0}, "mean_difference": 0.01, "mean_absolute_difference_as_percent_of_the_mean_size": 3.4, "mean_absolute_difference_in_changes_between_members_as_percent_of_their_mean_size": 5.9}}}, {"quantity": "the reverse barrier, in eV", "methods_and_checks": [{"for": ["H that leaves", "a proton that strips its H"], "about": "Plane-wave PAW DFT, with waves that fade out about a cutoff of 510 eV and end at 561, the one k-point (¼, ¼, ¼) and 0.01 eV of Gaussian smearing. A learned potential proposed each route, and r²SCAN and HSE06 each relaxed its ends and its elastic band, unless a member's note says otherwise. The other hybrids are single points on HSE06's path, and the other functionals on r²SCAN's. Each member has its own lowest route, so the partner atoms can differ, as well as what the series changes. A route has a start and an end. Each is this route's own local minimum, with the reactants or the products side by side, and their lowest form can lie well under it. Against 10 measured activation energies of H₂'s reaction with dangling bonds and of the H's loss, with zero-point terms, HSE06 was 0.35 eV off on average (16% of their size). That missed our marks, but beat predicting no change between like cases. The others' mean misses were: HISS 0.36 eV (17%), r²SCAN 0.39 eV (18%). At the Si and Ge of a channel, its barriers counted from H₂ in the gas were on average 0.33 eV too low (21%), and its energies to free an H atom 0.48 eV too high (18%). Some of the measured barriers count from H₂ dissolved in the oxide, which could move that first error by 0.1 eV (6%) either way. Those are all in Si, SiGe, SiC or SiO₂, and no other material's, passivant's or step's energy was checked."}, {"for": ["H₂"], "about": "Plane-wave PAW DFT, with waves that fade out about a cutoff of 510 eV and end at 561, the one k-point (¼, ¼, ¼) and 0.01 eV of Gaussian smearing. A learned potential proposed each route, and r²SCAN and HSE06 each relaxed its ends and its elastic band, unless a member's note says otherwise. The other hybrids are single points on HSE06's path, and the other functionals on r²SCAN's. Each member has its own lowest route, so the partner atoms can differ, as well as what the series changes. A route has a start and an end. Each is this route's own local minimum, with the reactants or the products side by side, and their lowest form can lie well under it. A site alone was relaxed once from the clean stack's structure, with no search for lower forms. Against 10 measured activation energies of H₂'s reaction with dangling bonds and of the H's loss, with zero-point terms, HSE06 was 0.35 eV off on average (16% of their size). That missed our marks, but beat predicting no change between like cases. The others' mean misses were: HISS 0.36 eV (17%), r²SCAN 0.39 eV (18%). At the Si and Ge of a channel, its barriers counted from H₂ in the gas were on average 0.33 eV too low (21%), and its energies to free an H atom 0.48 eV too high (18%). Some of the measured barriers count from H₂ dissolved in the oxide, which could move that first error by 0.1 eV (6%) either way. Those are all in Si, SiGe, SiC or SiO₂, and no other material's, passivant's or step's energy was checked."}], "members": [{"member": "H that leaves", "note": "The step is H in the O vacancy → the vacancy + H on a nearby anion, in a cell of charge +1. In HSE06 and r²SCAN an atom over 5 Å away moves by over 0.4 Å between the ends, so the energies may include a change in the stack itself. The two paths differ in whether Zr10–O220 changes, so some of the functionals' spread may come from that.", "HSE06": 0.17, "HISS": 0.18, "r²SCAN": 0.12}, {"member": "H₂", "note": "The step is the O vacancy + H₂ → 2 H on its cations. In HSE06 and r²SCAN the start's H₂ is stretched, so it is bound to the site and not free. In r²SCAN an atom over 5 Å away moves by over 0.4 Å between the ends, so the energies may include a change in the stack itself. In r²SCAN another route's start, with the reactants placed otherwise, lies 0.29 eV under this one's, so the barrier from there is that much higher. The two paths differ in whether Zr28–O89 and Zr6–O79 change, so some of the functionals' spread may come from that.", "HSE06": 1.31, "HISS": 1.49, "r²SCAN": 1.28, "r²SCAN+rVV10": 1.29, "RPBE": 1.13}, {"member": "a proton that strips its H", "note": "The step is H in the O vacancy + H on a nearby anion → the vacancy + H₂, in a cell of charge +2. In r²SCAN another route's start, with the reactants placed otherwise, lies 0.41 eV under this one's, so the barrier from there is that much higher. The two paths differ in whether Zr11–O69 and Zr14–O171 change, so some of the functionals' spread may come from that.", "HSE06": 1.59, "HISS": 1.73, "r²SCAN": 1.63}], "agreement": {"margin": 0.05, "all methods": {"on_each_member's_sign": {"agree": 3, "disagree": 0}, "on_each_pair's_order": {"agree": 3, "disagree": 0}}, "HISS against HSE06": {"on_each_member's_sign": {"agree": 3, "disagree": 0}, "on_each_pair's_order": {"agree": 3, "disagree": 0}, "mean_difference": 0.11, "mean_absolute_difference_as_percent_of_the_mean_size": 10.7, "mean_absolute_difference_in_changes_between_members_as_percent_of_their_mean_size": 12.0}, "r²SCAN against HSE06": {"on_each_member's_sign": {"agree": 3, "disagree": 0}, "on_each_pair's_order": {"agree": 3, "disagree": 0}, "mean_difference": -0.0133, "mean_absolute_difference_as_percent_of_the_mean_size": 3.9, "mean_absolute_difference_in_changes_between_members_as_percent_of_their_mean_size": 6.3}}}, {"quantity": "the reaction energy, in eV", "methods_and_checks": [{"for": ["H that leaves", "a proton that strips its H"], "about": "Plane-wave PAW DFT, with waves that fade out about a cutoff of 510 eV and end at 561, the one k-point (¼, ¼, ¼) and 0.01 eV of Gaussian smearing. A learned potential proposed each route, and r²SCAN and HSE06 each relaxed its ends and its elastic band, unless a member's note says otherwise. The other hybrids are single points on HSE06's path, and the other functionals on r²SCAN's. Each member has its own lowest route, so the partner atoms can differ, as well as what the series changes. A route has a start and an end. Each is this route's own local minimum, with the reactants or the products side by side, and their lowest form can lie well under it. Against 10 measured activation energies of H₂'s reaction with dangling bonds and of the H's loss, with zero-point terms, HSE06 was 0.35 eV off on average (16% of their size). That missed our marks, but beat predicting no change between like cases. The others' mean misses were: HISS 0.36 eV (17%), r²SCAN 0.39 eV (18%). At the Si and Ge of a channel, its barriers counted from H₂ in the gas were on average 0.33 eV too low (21%), and its energies to free an H atom 0.48 eV too high (18%). Some of the measured barriers count from H₂ dissolved in the oxide, which could move that first error by 0.1 eV (6%) either way. Those are all in Si, SiGe, SiC or SiO₂, and no other material's, passivant's or step's energy was checked."}, {"for": ["H₂"], "about": "Plane-wave PAW DFT, with waves that fade out about a cutoff of 510 eV and end at 561, the one k-point (¼, ¼, ¼) and 0.01 eV of Gaussian smearing. A learned potential proposed each route, and r²SCAN and HSE06 each relaxed its ends and its elastic band, unless a member's note says otherwise. The other hybrids are single points on HSE06's path, and the other functionals on r²SCAN's. Each member has its own lowest route, so the partner atoms can differ, as well as what the series changes. A route has a start and an end. Each is this route's own local minimum, with the reactants or the products side by side, and their lowest form can lie well under it. A site alone was relaxed once from the clean stack's structure, with no search for lower forms. Against 10 measured activation energies of H₂'s reaction with dangling bonds and of the H's loss, with zero-point terms, HSE06 was 0.35 eV off on average (16% of their size). That missed our marks, but beat predicting no change between like cases. The others' mean misses were: HISS 0.36 eV (17%), r²SCAN 0.39 eV (18%). At the Si and Ge of a channel, its barriers counted from H₂ in the gas were on average 0.33 eV too low (21%), and its energies to free an H atom 0.48 eV too high (18%). Some of the measured barriers count from H₂ dissolved in the oxide, which could move that first error by 0.1 eV (6%) either way. Those are all in Si, SiGe, SiC or SiO₂, and no other material's, passivant's or step's energy was checked."}], "members": [{"member": "H that leaves", "note": "The step is H in the O vacancy → the vacancy + H on a nearby anion, in a cell of charge +1. In HSE06 and r²SCAN an atom over 5 Å away moves by over 0.4 Å between the ends, so the energies may include a change in the stack itself. The two paths differ in whether Zr10–O220 changes, so some of the functionals' spread may come from that.", "HSE06": 1.84, "HISS": 2.07, "r²SCAN": 1.98}, {"member": "H₂", "note": "The step is the O vacancy + H₂ → 2 H on its cations. In HSE06 and r²SCAN the start's H₂ is stretched, so it is bound to the site and not free. In r²SCAN an atom over 5 Å away moves by over 0.4 Å between the ends, so the energies may include a change in the stack itself. In r²SCAN another route's start, with the reactants placed otherwise, lies 0.29 eV under this one's, so the barrier from there is that much higher. The two paths differ in whether Zr28–O89 and Zr6–O79 change, so some of the functionals' spread may come from that.", "HSE06": -1.15, "HISS": -1.3, "r²SCAN": -1.16, "r²SCAN+rVV10": -1.16, "RPBE": -0.97}, {"member": "a proton that strips its H", "note": "The step is H in the O vacancy + H on a nearby anion → the vacancy + H₂, in a cell of charge +2. In r²SCAN another route's start, with the reactants placed otherwise, lies 0.41 eV under this one's, so the barrier from there is that much higher. The two paths differ in whether Zr11–O69 and Zr14–O171 change, so some of the functionals' spread may come from that.", "HSE06": 0.12, "HISS": 0.23, "r²SCAN": 0.06}], "agreement": {"margin": 0.05, "all methods": {"on_each_member's_sign": {"agree": 3, "disagree": 0}, "on_each_pair's_order": {"agree": 3, "disagree": 0}}, "HISS against HSE06": {"on_each_member's_sign": {"agree": 3, "disagree": 0}, "on_each_pair's_order": {"agree": 3, "disagree": 0}, "mean_difference": 0.0633, "mean_absolute_difference_as_percent_of_the_mean_size": 15.8, "mean_absolute_difference_in_changes_between_members_as_percent_of_their_mean_size": 12.7}, "r²SCAN against HSE06": {"on_each_member's_sign": {"agree": 3, "disagree": 0}, "on_each_pair's_order": {"agree": 3, "disagree": 0}, "mean_difference": 0.0233, "mean_absolute_difference_as_percent_of_the_mean_size": 6.8, "mean_absolute_difference_in_changes_between_members_as_percent_of_their_mean_size": 6.7}}}]}